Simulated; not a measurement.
{"title": "The residual resistivity of IrAl (CsCl type) with Al on sites of Ir, 6.1 for each 100 of all its sites, which is 12% of its Ir sites", "composition, at.%": {"Ir": 43.9, "Al": 56.1}, "the perfect crystal": "IrAl (CsCl type), Pm-3m (221)", "series": ["The residual resistivity of IrAl (CsCl type) with Al on sites of Ir", "The residual resistivity of IrAl (CsCl type) with defects, about 6 for each 100 of all the crystal's sites", "The residual resistivity of aluminides with Al on sites of the other element, about 6 for each 100 of all the crystal's sites"], "method": "The Kubo–Greenwood formula, summed by our own script on the levels and velocities of plane-wave PAW DFT in VASP 6.6.1, in r²SCAN, PBEsol and LDA, all on structures that PBEsol relaxed at 400 eV on 2×2×2 k-points. Each method has one self-consistent run on each cell, on 8 other inequivalent k-points, at 400 eV, with a Gaussian smearing of 0.1 eV and the PBE PAW datasets Al and Ir. The runs have no spin, and no moments were tried. A periodic cell conducts perfectly by itself, so each one's conductivity, as a mean over directions, was summed with an added scattering rate η of 0.1 to 0.5 eV (a Lorentzian's half width), and fitted to 1/(ρ + aη) + cη. The result is the cells' mean ρ, and the extrapolation is our own. The atoms are at rest, so it leaves out phonons, as well as grain boundaries, surfaces, spin–orbit coupling and localisation beyond the cell.", "structures found by": "Three supercells of different shapes each had 106 Ir and 106 Al sites. In each, 13 random Ir atoms were replaced by Al. Each cell was shaken and relaxed on the learned potential PET-MAD, and PBEsol then relaxed its atoms and its cell. The disorder is frozen in, and wasn't annealed. We didn't calculate whether the crystal would hold so much, or would hold it in this form, so a real film may instead have other defects, clusters or a second phase.", "our tests": "We compared about 680 of our results with about 3 defects for each 100 sites, in PBEsol, with the dilute limit by another method and program, which they needn't match exactly. In hosts with ample carriers, about 530 defects with no spin gave a median of 0.99 times that limit, with four fifths between 0.78 and 1.22 times, and all between 0.3 and 2.5. Another 70 weak scatterers, whose limit is under 5 µΩ·cm, gave 0.8 to 2.3 times, and 34 that were run with spin 0.2 to 1.9. In semimetals and other hosts with few carriers, 46 gave 0.1 to 3.3 times. That leaves out the cases that we call unresolved and ten whose guests lay in another place, and no larger amount was compared. The functionals share these errors, so their spread is no bound on them.", "lab check": "This method narrowly passed its lab check on crystals. r²SCAN (or PBEsol, for three with moments) was off by a factor of 1.32 on average, where our limit for passing is 1.35, against the measured residual resistivities of 21 crystals with 2 to 26% of vacancies or solutes. It gave 0.6 to 1.3 times the measured value, but 3.5 times for one nitride whose perfect crystal is unstable. It put in the right order all ten pairs that differ only in amount, and whose measured values differ by over 20%. None had interstitials or exchanged atoms, and none was of NiAl, TiN, Ru, Mo, Rh or Ir.", "doubts": ["Spin–orbit coupling, which these values lack, raised the resistivity of a lone defect of their sort by 46% in our other runs.", "Some of these results are doubtful; see the notes after them."], "results": {"r²SCAN": {"the residual resistivity, in µΩ·cm": 96.7, "the same from each cell alone, µΩ·cm": [74.6, 78.5, 137], "the same from η of 0.2 to 0.6 eV, µΩ·cm": 120, "the same for the perfect crystal, which should give zero, µΩ·cm": 1.2, "states at the Fermi level, per eV and atom": 0.27, "the perfect crystal's states there": 0.18}, "PBEsol": {"the residual resistivity, in µΩ·cm": 92.7, "the same from each cell alone, µΩ·cm": [72.3, 81.5, 124], "the same from η of 0.2 to 0.6 eV, µΩ·cm": 114, "the same for the perfect crystal, which should give zero, µΩ·cm": 2.0, "states at the Fermi level, per eV and atom": 0.3, "the perfect crystal's states there": 0.19}, "LDA": {"the residual resistivity, in µΩ·cm": 90.5, "the same from each cell alone, µΩ·cm": [70.8, 77.4, 123], "the same from η of 0.2 to 0.6 eV, µΩ·cm": 110, "the same for the perfect crystal, which should give zero, µΩ·cm": 2.2, "states at the Fermi level, per eV and atom": 0.31, "the perfect crystal's states there": 0.19}}, "the methods' range, as % of their mean": 7, "the resistivity over the number of defects for each 100 of all the sites, µΩ·cm": {"r²SCAN": 16, "PBEsol": 15, "LDA": 15}, "the relaxed cells, in PBEsol": {"density, g/cm³": 12.2, "the perfect crystal's density, g/cm³": 13.6, "swelling over the perfect crystal with as many sites, % by volume (unsure by 0.5 points or more)": 1.5, "the largest principal strain of any cell against the perfect crystal, at equal volumes, % (unsure by up to 2 points)": 0.6, "rms move of the atoms from their sites, Å": 0.06, "shortest and typical distance from an atom of the first element to the nearest of the second, Å": {"Ir–Ir": [2.96, 2.98], "Ir–Al": [2.51, 2.56], "Al–Al": [2.6, 2.66]}}, "the first cell": {"vectors, Å": [[-0.004, -11.947, 6.011], [3.027, -5.971, -12.019], [15.127, 2.989, 3.001]], "atoms, Å": [["Al", 4.53, -10.44, -7.5], ["Al", 4.5, -16.46, -4.47], ["Al", 4.52, -13.41, -4.48], ["Al", 4.5, -13.39, -1.55], ["Al", 4.53, -10.43, -4.5], ["Al", 4.61, -10.52, -1.55], ["Al", 4.54, -10.52, 1.53], ["Al", 4.57, -10.5, 4.49], ["Al", 4.46, -7.52, -7.57], ["Al", 4.45, -7.51, -4.44], ["Al", 4.64, -7.45, -1.58], ["Al", 3.06, -9.01, -0.07], ["Al", 4.48, -7.43, 1.52], ["Al", 4.53, -7.41, 4.54], ["Al", 4.49, -4.48, -7.56], ["Al", 4.46, -4.52, -4.44], ["Al", 4.63, -4.4, -1.58], ["Al", 3.07, -5.87, -0.11], ["Al", 4.57, -4.45, 1.57], ["Al", 7.57, -10.45, -7.49], ["Al", 4.48, -13.38, 1.56], ["Al", 4.54, -1.51, -1.49], ["Al", 4.52, -1.5, 1.5], ["Al", 7.59, -16.45, -4.46], ["Al", 6.01, -14.99, -6.05], ["Al", 7.55, -13.46, -4.52], ["Al", 7.59, -13.45, -1.52], ["Al", 7.53, -10.4, -4.56], ["Al", 7.53, -10.42, -1.46], ["Al", 7.57, -10.47, 1.42], ["Al", 7.52, -10.43, 4.58], ["Al", 7.62, -7.49, -7.54], ["Al", 7.64, -7.49, -4.47], ["Al", 7.57, -7.46, -1.51], ["Al", 7.6, -7.43, 1.45], ["Al", 6.07, -8.93, 2.98], ["Al", 7.59, -7.44, 4.55], ["Al", 10.62, -13.48, -4.53], ["Al", 7.61, -4.46, -7.53], ["Al", 6.0, -6.05, -6.02], ["Al", 7.59, -4.53, -4.56], ["Al", 7.5, -4.53, -1.47], ["Al", 7.57, -4.49, 1.5], ["Al", 7.56, -4.49, 4.51], ["Al", 6.0, -2.94, -5.97], ["Al", 7.64, -13.38, 1.5], ["Al", 7.5, -1.52, -1.47], ["Al", 7.59, -1.5, 1.49], ["Al", 10.61, -7.47, -7.51], ["Al", 7.57, 1.49, 1.5], ["Al", 10.62, -13.48, -1.5], ["Al", 10.64, -10.41, -4.54], ["Al", 9.1, -11.9, -3.03], ["Al", 10.64, -10.41, -1.49], ["Al", 10.61, -10.4, 1.45], ["Al", 9.11, -11.88, 3.08], ["Al", 10.66, -10.37, 4.55], ["Al", 10.59, -7.46, -4.5], ["Al", 10.6, -7.46, -1.52], ["Al", 10.58, -7.48, 1.51], ["Al", 10.59, -7.47, 4.49], ["Al", 13.57, -13.38, -4.54], ["Al", 10.6, -4.47, -7.53], ["Al", 10.64, -4.52, -4.57], ["Al", 10.65, -4.52, -1.46], ["Al", 10.57, -4.48, 1.5], ["Al", 10.58, -4.49, 4.51], ["Al", 10.62, -1.49, -4.56], ["Al", 9.1, -3.05, -2.99], ["Al", 10.65, -1.51, -1.45], ["Al", 10.56, -1.5, 1.5], ["Al", 13.62, -7.46, -7.53], ["Al", 10.54, 1.43, 1.47], ["Al", 13.59, -13.4, -1.48], ["Al", 13.62, -10.46, -4.5], ["Al", 13.62, -10.46, -1.52], ["Al", 13.58, -10.49, 1.47], ["Al", 13.54, -10.5, 4.54], ["Al", 13.62, -7.46, -4.51], ["Al", 13.62, -7.46, -1.51], ["Al", 13.6, -7.44, 1.49], ["Al", 13.54, -7.46, 4.52], ["Al", 13.66, -7.45, 7.51], ["Al", 13.6, -4.51, -7.49], ["Al", 13.63, -4.46, -4.5], ["Al", 13.61, -4.47, -1.52], ["Al", 13.62, -4.48, 1.52], ["Al", 13.56, -4.43, 4.44], ["Al", 16.6, -10.42, -4.45], ["Al", 13.62, -1.49, -4.49], ["Al", 13.6, -1.49, -1.54], ["Al", 13.58, -1.51, 1.48], ["Al", 13.55, -1.54, 4.53], ["Al", 13.64, 1.48, 1.45], ["Al", 16.6, -4.46, -7.46], ["Al", 15.09, -14.92, -3.04], ["Al", 16.67, -13.41, -1.49], ["Al", 16.62, -10.45, -1.51], ["Al", 16.66, -10.47, 1.49], ["Al", 1.55, -13.48, 1.53], ["Al", 16.64, -7.46, -4.52], ["Al", 16.63, -7.45, -1.5], ["Al", 1.44, -10.48, -1.54], ["Al", 15.09, -8.98, 3.05], ["Al", 1.54, -10.46, 1.55], ["Al", 1.44, -10.52, 4.49], ["Al", 16.63, -4.47, -4.51], ["Al", 16.65, -4.47, -1.49], ["Al", 1.4, -7.47, -1.52], ["Al", 1.57, -7.41, 1.45], ["Al", 15.13, -5.88, 5.96], ["Al", 4.54, -13.36, -7.49], ["Al", 16.64, -1.49, -4.49], ["Al", 1.51, -4.49, -4.53], ["Al", 1.44, -4.45, -1.57], ["Al", 1.52, -4.5, 1.58], ["Al", 1.52, -1.48, -1.51], ["Al", 15.11, 0.0, 3.08], ["Al", 4.61, -7.42, -10.49], ["Ir", 15.1, -3.06, 6.01], ["Ir", 15.09, 2.91, 3.01], ["Ir", 3.07, -14.91, -6.03], ["Ir", 3.02, -14.92, -3.0], ["Ir", 3.0, -11.92, -5.99], ["Ir", 3.0, -11.93, -3.01], ["Ir", 2.97, -11.88, -0.01], ["Ir", 3.02, -11.96, 3.04], ["Ir", 3.0, -8.97, -9.1], ["Ir", 3.01, -8.96, -6.01], ["Ir", 3.01, -8.97, -2.88], ["Ir", 3.01, -8.96, 3.06], ["Ir", 3.0, -5.97, -9.01], ["Ir", 3.07, -6.0, -6.01], ["Ir", 2.99, -5.97, -2.88], ["Ir", 3.03, -5.94, 3.02], ["Ir", 3.1, -2.98, -6.0], ["Ir", 3.02, -2.99, -2.99], ["Ir", 2.99, -3.07, 0.0], ["Ir", 3.03, 0.06, 0.0], ["Ir", 6.04, -14.93, -3.0], ["Ir", 6.04, -11.95, -5.99], ["Ir", 6.12, -11.94, -3.02], ["Ir", 6.04, -12.03, -0.01], ["Ir", 6.12, -11.92, 3.01], ["Ir", 6.07, -8.95, -8.99], ["Ir", 6.03, -8.85, -6.02], ["Ir", 6.08, -8.95, -3.03], ["Ir", 5.98, -8.96, 0.05], ["Ir", 6.01, -8.96, 5.99], ["Ir", 6.07, -5.98, -8.94], ["Ir", 6.09, -5.99, -3.1], ["Ir", 5.97, -5.95, 0.01], ["Ir", 6.07, -6.04, 3.02], ["Ir", 6.12, -2.99, -3.11], ["Ir", 6.04, -3.0, 0.03], ["Ir", 6.08, -3.0, 3.01], ["Ir", 6.04, -0.02, 0.02], ["Ir", 9.09, -14.89, -3.02], ["Ir", 9.08, -11.93, -5.93], ["Ir", 9.11, -11.92, -0.06], ["Ir", 9.09, -8.95, -6.01], ["Ir", 9.1, -9.02, -3.0], ["Ir", 9.08, -8.94, -0.02], ["Ir", 9.02, -9.02, 3.0], ["Ir", 9.08, -8.96, 6.01], ["Ir", 9.11, -5.99, -9.02], ["Ir", 9.08, -5.99, -6.03], ["Ir", 9.12, -5.89, -2.99], ["Ir", 9.09, -5.97, -0.01], ["Ir", 9.08, -5.97, 3.0], ["Ir", 9.08, -2.99, -5.98], ["Ir", 9.07, -3.01, -0.07], ["Ir", 9.07, -2.99, 3.01], ["Ir", 9.07, 0.0, -0.08], ["Ir", 12.17, -14.95, -3.01], ["Ir", 12.11, -11.93, -6.03], ["Ir", 12.05, -11.94, -3.02], ["Ir", 12.11, -11.94, -0.02], ["Ir", 12.01, -11.94, 3.0], ["Ir", 12.11, -8.95, -6.02], ["Ir", 12.12, -8.94, -3.02], ["Ir", 12.12, -8.94, -0.02], ["Ir", 12.15, -8.96, 2.99], ["Ir", 12.09, -8.94, 6.11], ["Ir", 12.1, -5.98, -9.02], ["Ir", 12.12, -5.99, -6.01], ["Ir", 12.13, -5.97, -3.02], ["Ir", 12.11, -5.98, 0.01], ["Ir", 12.07, -5.97, 2.99], ["Ir", 12.15, -5.95, 6.02], ["Ir", 12.13, -2.99, -6.02], ["Ir", 12.06, -3.0, -3.01], ["Ir", 12.1, -3.0, 0.02], ["Ir", 12.06, -2.99, 2.99], ["Ir", 12.09, -0.02, 0.01], ["Ir", 12.13, 0.04, 3.0], ["Ir", 15.12, -12.0, -3.0], ["Ir", 15.13, -11.94, 0.0], ["Ir", 15.12, -11.88, 2.99], ["Ir", 15.1, -8.96, -6.01], ["Ir", 15.12, -8.94, -3.0], ["Ir", 15.1, -8.96, 0.03], ["Ir", 15.1, -8.95, 5.93], ["Ir", 15.12, -5.98, -5.99], ["Ir", 15.14, -5.96, -3.01], ["Ir", 15.1, -5.97, -0.02], ["Ir", 15.12, -6.01, 3.06], ["Ir", 15.12, -2.97, -6.04], ["Ir", 15.13, -2.98, -3.0], ["Ir", 15.08, -2.99, -0.03], ["Ir", 15.13, -2.91, 3.0], ["Ir", 15.11, -0.01, -0.01]]}, "notes_on_the_results": {"doubts": ["In r²SCAN, PBEsol and LDA the cells differ so much that the value is over 15% unsure.", "In r²SCAN, PBEsol and LDA a higher range of η moves the value by over 20%."]}, "run_times": ["relaxations with the learned potential PET-MAD, and not DFT, 4 runs (212 atoms): 33 to 53 s each on 4 vCPUs (AMD EPYC, Intel Xeon).", "PBEsol relaxation, in VASP, 4 runs (212 atoms): 726 to 3,281 s each on 32 vCPUs (AMD EPYC).", "r²SCAN single point with optical matrix elements, in VASP, 6 runs (212 atoms): 1,702 to 2,554 s each on 32 vCPUs (AMD EPYC, Intel Xeon).", "PBEsol single point with optical matrix elements, in VASP, 6 runs (212 atoms): 1,143 to 2,202 s each on 32 vCPUs (AMD EPYC, Intel Xeon).", "LDA single point with optical matrix elements, in VASP, 6 runs (212 atoms): 776 to 2,335 s each on 32 vCPUs (AMD EPYC, Intel Xeon)."]}